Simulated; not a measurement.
{"subject": "Diffusion of one Pt adatom on Cu(100) under 1.5% of biaxial tension", "series": ["Adatoms on Cu(100) under 1.5% of biaxial tension, in which the adatom changes", "Pt adatoms on Cu(100), under strain, in which the biaxial strain changes"], "substrate": "The cell has Cu₈₀ and one adatom, in 10.22 × 10.22 Å at 90°, and is 22.6 Å high. It was cut from the fcc crystal (a = 3.561 Å in r²SCAN+rVV10), with close-packed rows along x, and its lowest 32 atoms are held. The clean slab was relaxed in each semilocal method, also from one random shake, which found nothing lower by over 0.02 eV. No other reconstruction was tried, whatever the real face does.", "method": {"r²SCAN+rVV10": "Plane-wave PAW in the DFT code, with a cutoff of 570 eV (the middle of a smooth one), 3 × 3 k-points centred on Γ, Gaussian smearing of 0.15 eV extrapolated to zero, and a dipole correction. Sites and saddles were run without spin, unless a test of each found a lower magnetic state. Each site and saddle is converged to 0.03 eV/Å on DFT's own forces, and each saddle's DFT curvature along its path is negative or nearly zero, unless a doubt says otherwise. Forces had an SCF tolerance of 1e-6 eV an atom, which is looser than the default. Each energy had the default, and the program's search for lower electronic states.", "PBEsol": "Converged in the same way at its own lattice constant (+0.1%), with a cutoff of 420 eV. Its points began at r²SCAN+rVV10's, and it had no search of its own for other sites or paths.", "RPBE": "Converged in the same way at its own lattice constant (+3.2%), with a cutoff of 420 eV. Its points began at r²SCAN+rVV10's, and it had no search of its own for other sites or paths.", "search": "The learned potential PET-MAD-S v1.6.0, corrected to this case's 13 r²SCAN+rVV10 points, proposed the structures. From 5 unlike places it found 1 site and traced 1 path between sites, and 2 exchanges with one surface atom, of which DFT followed the lowest if it came within about 0.6 eV of the hops. Every energy here is DFT's, but which sites a saddle joins, and the stability of each point in other directions, rest on that corrected potential.", "left_out": "The energies have no zero-point or thermal part, and no spin–orbit coupling. The cell is neutral, and the surface has no defects but those named."}, "known_errors": ["No measurement on a strained, capped, alloyed or partly covered metal was compared. Against 87 measured barriers on flat faces, mostly of metals, r²SCAN+rVV10's median error is 26% (0.08 eV), more often too high than too low, which misses our mark of 20%. Between cases that share an adatom or a substrate and differ by over 0.1 eV, it has the right order in 169 of 186 pairs, with a mean error of 47% of the mean difference. The measurements have errors too, and those of different laboratories sometimes differ severalfold. On the 67 that all three have, the median errors are 25% in r²SCAN+rVV10, 26% in PBEsol and 19% in RPBE.", "Against 26 measured adsorption energies of metal atoms, nearly all on metals, r²SCAN+rVV10's median error is 26% (0.53 eV; always guessing the measured median gives 15%), and it binds too strongly in 21. That misses our mark of 10%.", "A harder search from other starts, begun on another potential, was made for 24 random cases of this sort. It changed none of 31 barriers by over 0.03 eV, and 2 more had a value in only one of the searches. Rearranged structures are only met by chance, and it met one over 0.1 eV below the usual search's lowest in 1 of those cases. In one its lowest site was 1.6 eV (20%) higher.", "In 15 random cases on flat metals, two more layers with a finer k-mesh and more vacuum changed barriers by a mean of 0.01 eV (2% of their mean size) and at most 0.03 eV, and adsorption energies by a mean of 0.04 eV (1% or less of their mean size) and at most 0.14 eV. In 1 case the larger cell gave no barrier. In one more the two cells' lowest sites were unlike structures, 2.8 eV apart.", "In 11 random cases on flat metals, a wider cell changed barriers by a mean of 0.01 eV (3% of their mean size) and at most 0.07 eV, and adsorption energies by a mean of 0.04 eV (1% of their mean size) and at most 0.11 eV. In one more the two cells' lowest sites were unlike structures, 1.1 eV apart."], "meanings": "An adsorption energy is from the clean slab and the free atom, and is negative where the atom binds. A barrier for hopping is the highest saddle on the lowest route that was found from the adatom's lowest site to a copy of it, less that site's energy. A structure counts as rearranged, and not as a site, if an atom of the slab has left its place, or if the adatom lies over 2 Å below where it would touch the slab from above (by covalent radii). In an exchange the adatom takes a surface atom's place, and that atom becomes the adatom. Its barrier also counts from the lowest site.", "energies_eV": {"barrier for hopping, in the easiest direction": {"r²SCAN+rVV10": 1.069, "PBEsol": 1.071, "RPBE": 0.95}, "barrier for exchange with a surface atom": {"r²SCAN+rVV10": 0.642, "PBEsol": 0.631, "RPBE": 0.57}, "adsorption energy": {"r²SCAN+rVV10": -5.461, "PBEsol": -5.642, "RPBE": -4.429}}, "agreement_between_methods": ["The barrier for hopping spans 0.121 eV among these 3 methods, or 12% of their mean size.", "The adsorption energy spans 1.213 eV among these 3 methods, or 23% of their mean size.", "Of the easiest hop and exchange, exchange is lower in r²SCAN+rVV10, PBEsol and RPBE.", "They agree on the sign of each energy that more than one of them gives."], "rates_per_second": {"about": "At 25, 100, 250 and 400 °C, for crossing one copy of that saddle from the site that its barrier counts from, by transition-state theory with no tunnelling or recrossing. Every method takes r²SCAN+rVV10's prefactors, which treat the adatom alone, on a held slab, as a quantum harmonic oscillator. The prefactors haven't been checked against measurements, and an error of 0.1 eV in a barrier changes a rate 49-fold at 25 °C and 5.6-fold at 400 °C.", "hopping, in the easiest direction": {"prefactor": "2.6e12, 2.6e12, 2.6e12, 2.6e12 (from vibrations of 2.9, 2.9 and 3.9 THz at the site, and 3.1 and 4.2 THz across the saddle)", "r²SCAN+rVV10": "2.2e-6, 9.5e-3, 1.3e2, 2.6e4", "PBEsol": "2.1e-6, 8.9e-3, 1.3e2, 2.5e4", "RPBE": "2.3e-4, 3.9e-1, 1.8e3, 2.0e5", "fastest_over_slowest": "1.1e2, 43, 15, 8.1"}, "exchange with a surface atom": {"prefactor": "2.6e12, 2.6e12, 2.6e12, 2.6e12 (assumed to be that for hopping in the easiest direction, so these rates may be tenfold off or more)", "r²SCAN+rVV10": "3.7e1, 5.6e3, 1.7e6, 4.1e7", "PBEsol": "5.6e1, 7.8e3, 2.2e6, 4.9e7", "RPBE": "6.1e2, 5.2e4, 8.4e6, 1.4e8", "fastest_over_slowest": "16, 9.4, 4.9, 3.5"}}, "routes_in_r²SCAN+rVV10": {"barrier for hopping, in the easiest direction": "Routes of this height span the whole plane. On the corrected potential one of them has 1 move, of 2.6 Å, and advances by (0.0, 2.6) Å.", "barrier for exchange with a surface atom": "On the corrected potential the Cu atom that is pushed out ends 3.7 Å from where the adatom was."}, "sites_and_saddles_in_r²SCAN+rVV10": {"lowest site": {"place": "a fourfold hollow", "nearest_neighbours_A": "4 Cu at 2.44", "height_over_the_clean_slab's_outermost_atom_A": 1.59, "most_displaced_atom_of_the_slab": "Cu, by 0.10 Å", "adatom's_Bader_charge_e": -0.57, "adatom's_Hirshfeld_moment_muB": 0.0, "change_in_the_work_function_eV": 0.05, "atoms_around_the_adatom_A": "Pt 0.00 0.00 0.00; Cu -1.34 -1.34 -1.53; Cu -1.34 1.34 -1.53; Cu 1.34 -1.34 -1.53; Cu 1.34 1.34 -1.53; Cu 0.00 0.00 -3.23; Cu 0.00 -2.55 -3.27; Cu -2.55 0.00 -3.27; Cu 0.00 2.55 -3.27; Cu 2.55 0.00 -3.27"}, "saddle of the hop": {"energy_over_the_lowest_site_eV": 1.069, "place": "a bridge", "nearest_neighbours_A": "2 Cu at 2.33", "height_over_the_clean_slab's_outermost_atom_A": 1.72, "most_displaced_atom_of_the_slab": "Cu, by 0.20 Å", "adatom's_Bader_charge_e": -0.52, "adatom's_Hirshfeld_moment_muB": 0.0, "change_in_the_work_function_eV": 0.08, "adatom's_rough_share_of_the_motion_along_the_path": 0.9, "atoms_around_the_adatom_A": "Pt 0.00 0.00 0.00; Cu -1.44 0.00 -1.83; Cu 1.45 0.00 -1.83; Cu -1.26 -2.49 -1.63; Cu -1.26 2.49 -1.63; Cu 1.27 -2.49 -1.63; Cu 1.27 2.49 -1.63; Cu 0.00 1.28 -3.43; Cu 0.00 -1.28 -3.43"}, "saddle of the exchange": {"energy_over_the_lowest_site_eV": 0.642, "nearest_neighbours_A": "3 Cu at 2.37, 1 Cu at 2.58, 1 Cu at 2.61", "height_over_the_clean_slab's_outermost_atom_A": 0.99, "most_displaced_atom_of_the_slab": "Cu, by 1.42 Å, with its neighbours 2 Cu at 2.28, 1 Pt at 2.37, 1 Cu at 2.49, 1 Cu at 2.51 Å", "adatom's_Bader_charge_e": -0.62, "adatom's_Hirshfeld_moment_muB": 0.0, "change_in_the_work_function_eV": 0.2, "adatom's_rough_share_of_the_motion_along_the_path": 0.44, "atoms_around_the_adatom_A": "Pt 0.00 0.00 0.00; Cu 1.92 -0.98 -0.97; Cu -0.98 1.92 -0.97; Cu -1.67 -1.67 -0.19; Cu 1.71 1.71 -0.92; Cu 0.39 0.39 -2.55; Cu -2.13 0.43 -2.62; Cu 0.43 -2.13 -2.62; Cu -0.75 -3.59 -1.00; Cu -3.59 -0.75 -1.00; Cu -2.09 -2.09 -2.61; Cu 1.76 -3.47 -1.01; Cu -3.47 1.76 -1.01; Cu 2.96 0.43 -2.69; Cu 0.43 2.96 -2.69"}, "end of the exchange": {"nearest_neighbours_A": "1 Cu at 2.45, 1 Cu at 2.55, 2 Cu at 2.56, 2 Cu at 2.57, 1 Cu at 2.59, 2 Cu at 2.64", "height_over_the_clean_slab's_outermost_atom_A": 0.11, "most_displaced_atom_of_the_slab": "Cu, by 2.49 Å, with its neighbours 1 Cu at 2.37, 2 Cu at 2.42, 1 Pt at 2.45 Å", "place": "in the place of the atom that it pushed out", "adatom's_Bader_charge_e": -0.69, "adatom's_Hirshfeld_moment_muB": 0.0, "change_in_the_work_function_eV": -0.07, "atoms_around_the_adatom_A": "Pt 0.00 0.00 0.00; Cu -1.38 -1.38 1.49; Cu 1.27 1.27 -1.82; Cu 2.56 -0.03 -0.09; Cu -0.03 2.56 -0.09; Cu 1.26 -1.32 -1.81; Cu -1.32 1.27 -1.81; Cu -1.32 -1.32 -1.80; Cu -0.01 -2.64 -0.06; Cu -2.64 -0.01 -0.06; Cu -0.03 -0.03 -3.55; Cu 2.53 2.53 -0.11; Cu 2.54 -2.59 -0.11; Cu -2.59 2.54 -0.11; Cu -2.63 -2.63 -0.08"}}, "clean_surface": {"work_function_eV": {"r²SCAN+rVV10": 4.57, "PBEsol": 4.61, "RPBE": 4.29}, "top_layer's_d_band_centre_from_the_Fermi_level_eV": {"r²SCAN+rVV10": {"Cu": -2.47}}}, "free_atom": {"moment_muB": {"r²SCAN+rVV10": 2.0, "PBEsol": 2.0, "RPBE": 2.0}, "has_fractional_occupations_in": ["PBEsol"]}, "run_times": ["r²SCAN+rVV10 relaxation of a bulk metal in the DFT code (1 atoms): 8 s on 8 vCPUs (AMD EPYC).", "r²SCAN+rVV10 relaxation of a clean slab (80 atoms): 384 s on 16 vCPUs (AMD EPYC).", "search for sites and paths on the learned potential PET-MAD-S v1.6.0 (81 atoms): 194 s on 8 vCPUs (AMD EPYC).", "r²SCAN+rVV10 single points that steer the search in the DFT code, 4 runs (81 atoms): 204 to 671 s each on 16 vCPUs (AMD EPYC, Intel Xeon).", "search for sites and paths on the learned potential PET-MAD-S v1.6.0, corrected to the DFT points so far, 2 runs (81 atoms): 265 to 271 s each on 8 vCPUs (Intel Xeon).", "r²SCAN+rVV10 points that settle a minimum, and its search for lower states, in the DFT code, 2 runs (81 atoms): 866 to 1,755 s each on 16 vCPUs (Intel Xeon).", "r²SCAN+rVV10 points that settle a saddle, and its search for lower states, in the DFT code, 2 runs (81 atoms): 874 to 904 s each on 16 vCPUs (AMD EPYC, Intel Xeon).", "r²SCAN+rVV10 single point of a clean slab, with the search for lower states, in the DFT code (80 atoms): 1,776 s on 16 vCPUs (Intel Xeon).", "r²SCAN+rVV10 states of a free atom in the DFT code (1 atoms): 323 s on 8 vCPUs (AMD EPYC).", "r²SCAN+rVV10 single points for the adatom's vibrations in the DFT code, 2 runs (81 atoms): 358 to 456 s each on 16 vCPUs (AMD EPYC).", "PBEsol relaxation of a bulk metal in the DFT code (1 atoms): 7 s on 8 vCPUs (AMD EPYC).", "PBEsol relaxation of a clean slab, 2 runs (80 atoms): 16 to 204 s each on 16 vCPUs (AMD EPYC).", "PBEsol single point of a clean slab, with the search for lower states, in the DFT code (80 atoms): 272 s on 16 vCPUs (AMD EPYC).", "PBEsol states of a free atom in the DFT code (1 atoms): 16 s on 8 vCPUs (AMD EPYC).", "PBEsol points that settle a minimum, and its search for lower states, in the DFT code (81 atoms): 251 s on 16 vCPUs (AMD EPYC).", "PBEsol points that settle a saddle, and its search for lower states, in the DFT code, 2 runs (81 atoms): 238 to 351 s each on 16 vCPUs (AMD EPYC).", "RPBE relaxation of a bulk metal in the DFT code (1 atoms): 6 s on 8 vCPUs (AMD EPYC).", "RPBE relaxation of a clean slab, 2 runs (80 atoms): 18 to 228 s each on 16 vCPUs (AMD EPYC).", "RPBE single point of a clean slab, with the search for lower states, in the DFT code (80 atoms): 239 s on 16 vCPUs (AMD EPYC).", "RPBE states of a free atom in the DFT code (1 atoms): 24 s on 8 vCPUs (AMD EPYC).", "RPBE points that settle a minimum, and its search for lower states, in the DFT code (81 atoms): 301 s on 16 vCPUs (AMD EPYC).", "RPBE points that settle a saddle, and its search for lower states, in the DFT code, 2 runs (81 atoms): 296 to 519 s each on 16 vCPUs (AMD EPYC)."]}